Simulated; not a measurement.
{"what": "Modifying a surface, as before an etch: added Br, on bare Si(100), with buckled dimers (p(2×2))", "coverage": "6 Br atoms in the cell, which is 5.1 per nm², or 3/4 for each (1×1) cell of the unreconstructed face", "series": "The coverage changes, through 2, 4, 6, 8, 10, 12 and 16 in the cell.", "method": "Plane-wave PAW DFT in our DFT code, with a smooth cutoff centred on 570 eV, a Γ-centred 3×3 mesh, a dipole correction, and Gaussian smearing of 0.02 eV, extrapolated to zero. Slabs and gases were relaxed in r²SCAN+rVV10. RPBE, rev-vdW-DF2 and HSE06 are single points on the r²SCAN+rVV10 structures and lattice, and of those only rev-vdW-DF2 has dispersion. The cell keeps the untreated lattice, so a modified layer can be strained. Energies have no zero-point, thermal or spin–orbit terms, and none is a barrier. Each slab's energy had a search for lower electronic states, spin-polarised ones included (a lighter one in HSE06). Each gas is the lowest of a few shapes, in each functional's own lowest spin, which needn't be the measured ground state.", "starting_surface": "H₁₆Si₅₆, over 118.2 Å². The slab was cut from the bulk crystal, with 7 atomic layers and an H-capped back. The lowest 2 layers and their H are held. The p(2×2) buckling stands in for the real face's closely related c(4×2).", "search": "Basin hopping with short anneals, on the learned potentials PET-MAD-XS and PET-MAD-S (1.6), which have no spin, tried 4,665 structures, with the added atoms on the surface, in its bonds and beneath it. The lowest structures on like materials and with other added elements were also tried here, first on a learned potential. The surface's own atoms could move, but none was added or lost. A structure didn't count if a molecule had come off, if two like added atoms had bonded, if one lay among the held atoms, or if it stood over 6 Å above the starting top. DFT calculated 13 of them and relaxed 3, with PET-MAD-S choosing the optimiser's steps. The lowest in this cell needn't be the real surface's form, nor one that it can reach.", "known_errors": "This kind's check against measurements passed for structures, and missed for energies and levels. In r²SCAN+rVV10, 25 bond lengths of adatoms on metals, Si and Ge were off by a mean 1.3% (0.03 Å), and the commonest site was right in all 30 layers, though for I on Ni(100) the lowest structure was a rebuilt one, and not the measured overlayer. It overbound H, O, Cl and I on metals by a mean 12% of the bond to the free atom (0.41 eV in 14 cases, against a mark of 8%), and by 28% in the four with a halogen. On those 14, rev-vdW-DF2 erred by 12% and RPBE by 5%. They take the lowest calculated coverage, which can be below the measured one. In r²SCAN+rVV10, eight changes of a work function, ionisation energy or electron affinity were off by a mean 38% (0.51 eV, against a mark of 25%), and 11 of 12 measured signs were right. The largest error was 87% (2.6 eV), for O on diamond, where the search found a rebuilt layer that the real surface needn't have. No binding energy was checked on a semiconductor. Against nine measured enthalpies of reactions among main-group gases, the bare electronic energies were off by a mean 2% (0.16 eV) in r²SCAN+rVV10, 8% in RPBE, 5% in rev-vdW-DF2 and 2% in HSE06. Against four of tungsten's fluorides, which also lack spin–orbit coupling, r²SCAN+rVV10 overbound by a mean 7% (0.9 eV). Removal energies haven't been checked against measurements, and aren't etch rates. They can jump by several eV between coverages, with how well the hole heals. Of about 1,600 whose remaining atoms another calculation also reached, a fifth were over 10% lower with the rest in its lowest known form. RPBE's removal energies can be far below the others'. In one test each on Si, TiN and HfO₂, relaxing the slabs in RPBE at its own volume raised them by 1, 5 and 19% (up to 0.65 eV), which closed under a fifth of that difference. A second search, twice as hard and from another seed, ended over 0.05 eV a cell above or below the first in 3 of 78 plain overlayers, and in 33 of 76 rebuilt layers. Those 33 differed by a median 3% of the mean reaction energy (0.04 eV), and four by over 10%. On the same structures and one k-point, VASP differed from our DFT code by a mean 0.7% in both 173 reaction energies (0.01 eV) and 100 removal energies (0.03 eV).", "lowest_structure_in_r²SCAN+rVV10": "The added atoms lie on the surface, and break none of its back bonds.", "reaction_energies_eV (negative is downhill)": [{"reaction": "1/2 Br₂(g) → Br(surface)", "mean_from_the_starting_surface": {"r²SCAN+rVV10": -2.47, "RPBE": -1.95, "rev-vdW-DF2": -2.25, "HSE06": -2.27}, "methods_on_its_sign": "they agree", "mean_from_4_to_6_in_the_cell": {"r²SCAN+rVV10": -2.45, "RPBE": -1.88, "rev-vdW-DF2": -2.22, "HSE06": -2.24}}, {"reaction": "Br(g) → Br(surface)", "mean_from_the_starting_surface": {"r²SCAN+rVV10": -3.64, "RPBE": -3.07, "rev-vdW-DF2": -3.49, "HSE06": -3.41}, "methods_on_its_sign": "they agree"}, {"reaction": "HBr(g) → Br(surface) + 1/2 H₂(g)", "mean_from_the_starting_surface": {"r²SCAN+rVV10": -1.94, "RPBE": -1.47, "rev-vdW-DF2": -1.81, "HSE06": -1.73}, "methods_on_its_sign": "they agree"}], "taking_off_an_atom": {"about": "The energy to take one atom of the surface into the gas, alone or with ligands from within 5 Å. PET-MAD-S ranked up to 12 unlike atoms that have enough within that reach, mostly with only their own and the nearest others, and DFT relaxed what the easiest of those left behind. That had no further search, so each value is an upper bound on its reaction's energy in this cell. A lone atom was taken from a modified site. Bonds and moves are net changes, since a like atom can drop into the hole. Only these products were tried.", "from_this_surface": [{"leaves_as": "SiBr(g)", "its_unpaired_electrons_in_r²SCAN+rVV10": 1, "energy_eV": {"r²SCAN+rVV10": 6.03, "RPBE": 4.79, "rev-vdW-DF2": 5.5, "HSE06": 5.71}, "methods_on_the_sign": "they agree", "bonds_cut": {"Si–Si": 3, "Si–Br": 1}, "its_ligands": "It had none of its 1 ligand, and took 1 from other atoms.", "atoms_tried": 10, "largest_move_of_the_rest_Å": 0.54}, {"leaves_as": "SiBr₂(g)", "its_unpaired_electrons_in_r²SCAN+rVV10": 0, "energy_eV": {"r²SCAN+rVV10": 5.51, "RPBE": 3.88, "rev-vdW-DF2": 4.78, "HSE06": 5.09}, "methods_on_the_sign": "they agree", "bonds_cut": {"Si–Si": 3, "Si–Br": 1}, "its_ligands": "It had 1 of its 2 ligands, and took 1 from other atoms.", "atoms_tried": 8, "largest_move_of_the_rest_Å": 0.87}, {"leaves_as": "SiBr₄(g)", "its_unpaired_electrons_in_r²SCAN+rVV10": 0, "energy_eV": {"r²SCAN+rVV10": 6.38, "RPBE": 4.62, "rev-vdW-DF2": 5.83, "HSE06": 5.78}, "methods_on_the_sign": "they agree", "bonds_cut": {"Si–Si": 3, "Si–Br": 3}, "its_ligands": "It had 1 of its 4 ligands, and took 3 from other atoms.", "atoms_tried": 2, "largest_move_of_the_rest_Å": 0.86, "with_the_rest_in_its_lowest_known_form": {"about": "Another calculation reached a lower structure of the remaining atoms, by taking SiBr₂ off the surface with added Br (4 in the cell). Getting there from this one may take several hops, which weren't calculated.", "energy_eV": {"r²SCAN+rVV10": 6.23, "RPBE": 4.45, "rev-vdW-DF2": 5.66, "HSE06": 5.73}}}], "from_the_starting_surface": [{"leaves_as": "Si(g)", "its_unpaired_electrons_in_r²SCAN+rVV10": 2, "energy_eV": {"r²SCAN+rVV10": 6.2, "RPBE": 5.56, "rev-vdW-DF2": 5.83, "HSE06": 6.2}, "methods_on_the_sign": "they agree", "bonds_cut": {"Si–Si": 3}, "atoms_tried": 4, "largest_move_of_the_rest_Å": 0.83}]}, "the_modified_layer": {"about": "All in r²SCAN+rVV10, as means over each group. For the surface's own atoms, two numbers are the values before and after the modification. Bonds are judged by distance. A back bond joins two of the starting surface's atoms, other than H and terminal groups, and counts as broken once it's 25% longer or another atom has gone into it. ICOHP (more negative for a stronger covalent bond, and not a bond energy) and the bond order ICOBI come from our DFT code's own, still provisional projection, and compare only between bonds of the same elements. Bader's charges are left out where their basins are in doubt. Löwdin's depend on the projection, and show only trends.", "added_atoms": [{"atoms": "6 Br, bonded to 1 Si", "height_over_those_Å": 2.09, "Bader_charge_e": -0.68, "Löwdin_charge_e": -0.15, "Br–Si": {"length_Å": 2.227, "ICOHP_eV": -6.43, "ICOBI": 0.94}}], "lowest_and_highest_added_atom_over_the_starting_top_Å": [1.78, 1.82], "mean_distance_to_the_nearest_like_added_atom_Å": {"Br": 3.87}, "the_surface's_atoms": [{"atoms": "6 Si, bonded to 1 Br of the added atoms", "rise_Å": 0.08, "Bader_charge_e": [-0.02, 0.63], "change_of_Löwdin_charge_e": 0.23, "back_bonds_an_atom": {"before": 3.0, "kept": 3.0}, "kept_back_bonds": {"to": "Si", "length_Å": [2.352, 2.376], "ICOHP_eV": [-5.59, -5.27], "ICOBI": [1.001, 0.877]}}], "broken_back_bonds_in_the_cell": 0}, "levels_eV": {"about": "The edges are the highest filled and lowest empty levels on the mesh, from the vacuum over the top face. The whole slab's are often states of its untreated back, so the upper half's take only levels with a third or more of their weight above about the starting slab's middle, and can jump by 1 eV or more as a level crosses that share. They are a thin slab's, which may be surface states, and aren't the bulk's ionisation energy or electron affinity.", "edges": {"r²SCAN+rVV10": {"before": {"whole_slab": [-5.34, -4.99], "upper_half": [-5.34, -4.99]}, "after": {"whole_slab": [-5.84, -4.83], "upper_half": [-5.84, -4.83]}}, "HSE06": {"before": {"whole_slab": [-5.5, -4.79], "upper_half": [-5.5, -4.79]}, "after": {"whole_slab": [-6.07, -4.69], "upper_half": [-6.07, -4.69]}}}, "rise_of_the_vacuum_level_over_the_held_atoms'_potential": {"r²SCAN+rVV10": 0.4, "RPBE": 0.38, "rev-vdW-DF2": 0.41, "HSE06": 0.47}}, "other_structures": {"others_that_r²SCAN+rVV10_relaxed_to_within_0.01_to_0.2_eV_a_cell": 0, "some_with_other_sites_or_bonds (which needn't be the next lowest)": [{"r²SCAN+rVV10_energy_above_this_one_eV_a_cell": 0.45, "added_atoms": "6 Br bonded to 1 Si. Broken bonds of the surface's own: 2. New ones: 2."}]}, "structure": {"about": "Relaxed in r²SCAN+rVV10, in Cartesian Å, and without its 48 deepest atoms.", "cell": [[10.872, 0.0, 0.0], [0.0, 10.872, 0.0], [0.0, 0.0, 29.0]], "added": ["Br 8.24 5.55 13.04", "Br 2.60 10.79 13.04", "Br 10.76 2.67 13.03", "Br 5.48 8.27 13.03", "Br 5.50 2.65 13.02", "Br 2.61 5.54 13.00"], "others": ["Si 8.55 10.48 11.18", "Si 4.92 3.23 10.95", "Si 2.18 0.53 10.95", "Si 7.62 5.97 10.95", "Si 3.21 4.94 10.94", "Si 0.45 2.22 10.93", "Si 5.94 7.70 10.93", "Si 10.10 8.92 10.50", "Si 9.54 1.23 9.75", "Si 6.92 9.48 9.75", "Si 4.01 1.42 9.74", "Si 6.73 4.15 9.74", "Si 4.14 6.74 9.74", "Si 1.41 4.01 9.74", "Si 9.42 6.84 9.71", "Si 1.31 9.61 9.71", "Si 5.45 10.87 8.50", "Si 8.16 2.70 8.50", "Si 0.00 5.44 8.47", "Si 2.72 8.15 8.47", "Si 2.71 2.71 8.25", "Si 5.44 5.44 8.25", "Si 10.86 0.03 8.22", "Si 8.12 8.16 8.22"]}, "run_times": ["r²SCAN+rVV10 relaxation of the starting surface in our DFT code, with other functionals' single points (72 atoms): 426 s on 16 vCPUs (AMD EPYC).", "r²SCAN+rVV10 relaxations of a gas in our DFT code, with other functionals' single points, 8 runs (1 to 5 atoms): 29 to 625 s each on 8 vCPUs (AMD EPYC, Intel Xeon).", "r²SCAN+rVV10 relaxations with the treatment undone, in our DFT code (72 atoms): 198 s on 16 vCPUs (AMD EPYC 9755).", "r²SCAN+rVV10 relaxations of the surfaces that products leave behind, in our DFT code, with other functionals' single points, 3 runs (71 to 76 atoms): 1,084 to 6,950 s each on 16 vCPUs (AMD EPYC).", "HSE06 single points in our DFT code, from r²SCAN+rVV10's states (71 atoms): 52 s on one H200.", "basin hopping on the learned potentials PET-MAD-XS and PET-MAD-S (1.6), 2 runs (78 atoms): 720 to 1,239 s each on 16 vCPUs (AMD EPYC, Intel Xeon).", "r²SCAN+rVV10 relaxations of a coverage's candidates in our DFT code, with other functionals' single points (78 atoms): 2,684 s on 16 vCPUs (Intel Xeon).", "relaxations with a learned potential, and not DFT, 2 runs (78 atoms): 1 s each on one shared H100.", "HSE06 single points in our DFT code, from r²SCAN+rVV10's states (75 atoms): 3,024 s on 32 vCPUs (Intel Xeon).", "HSE06 single points in our DFT code, from r²SCAN+rVV10's states (76 atoms): 32 s on one H100."]}